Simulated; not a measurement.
{"formula": "Ni14SnSb", "space_group": "P4/mmm", "property": "electric field gradients and quadrupole couplings", "method": {"name": "r²SCAN", "program": "our DFT code", "known_error": "In our tests on 74 crystals, none a known magnet or with a U, 83 quadrupole couplings lay typically 10% from the measured ones, but small ones can be far off, and in four salts with nearly degenerate d orbitals Fe's Mössbauer splittings were mostly 1.6 to 3 times too large."}, "notes": ["The gradients are for atoms at rest. Vzz is the tensor's principal value of largest size. A coupling is the size of eQVzz/h, for the isotope's tabulated quadrupole moment Q (Stone, IAEA, INDC(NDS)-0833, 2021). A site's number counts its element's sites in the structure's order.", "Spin–orbit coupling is left out, which can move the gradients at and beside Sn and Sb. In our tests it moved some heavy elements' by next to nothing, and Bi's in Bi₂Se₃ by over half.", "The gradients are those of the magnetic state, whose order, uneven filling of the orbitals or slight distortion can give a site a gradient or an asymmetry that the structure's symmetry forbids. Where it makes a site's atoms differ, the largest is given. An NQR line leaves out the hyperfine field of that order, which would split it.", "The remaining notes are on the crystal's structure and ground state.", "r²SCAN can give a metal moments that are too large, or that the real one lacks, and can choose the wrong order."], "caution": "Some of these results are doubtful; see the notes after them.", "values": {"sites": {"Ni1": {"Vzz_1e21_V_per_m2": 2.26, "asymmetry": 0.0, "isotope": "61Ni", "quadrupole_coupling_size_MHz": 8.84, "highest_NQR_line_MHz": 4.42}, "Ni2": {"Vzz_1e21_V_per_m2": 2.5, "asymmetry": 0.0, "isotope": "61Ni", "quadrupole_coupling_size_MHz": 9.78, "highest_NQR_line_MHz": 4.89}, "Ni3": {"Vzz_1e21_V_per_m2": -4.78, "asymmetry": 0.36, "isotope": "61Ni", "quadrupole_coupling_size_MHz": 18.7, "highest_NQR_line_MHz": 9.55}, "Ni4": {"Vzz_1e21_V_per_m2": 1.73, "asymmetry": 0.18, "isotope": "61Ni", "quadrupole_coupling_size_MHz": 6.76, "highest_NQR_line_MHz": 3.4}, "Ni5": {"Vzz_1e21_V_per_m2": 1.61, "asymmetry": 0.33, "isotope": "61Ni", "quadrupole_coupling_size_MHz": 6.29, "highest_NQR_line_MHz": 3.2}, "Sn": {"Vzz_1e21_V_per_m2": 2.05, "asymmetry": 0.0}, "Sb": {"Vzz_1e21_V_per_m2": 2.82, "asymmetry": 0.0, "Vzz_axis": "along c", "isotope": "121Sb", "quadrupole_coupling_size_MHz": 37.1, "highest_NQR_line_MHz": 11.1}}}, "structure": {"cell": {"a": 5.104, "c": 7.118}, "sites": [["Ni", "1a", 0, 0, 0], ["Ni", "1c", 0.5, 0.5, 0], ["Ni", "2e", 0, 0.5, 0.5], ["Ni", "2f", 0, 0.5, 0], ["Ni", "8r", 0.2504, 0.2504, 0.2324], ["Sn", "1b", 0, 0, 0.5], ["Sb", "1d", 0.5, 0.5, 0.5]], "relaxed_in": "r²SCAN", "starting_structure": "a calculated one from the Alexandria database"}, "ground_state": {"method": "r²SCAN", "program": "our DFT code", "energy_above_hull_meV_per_atom": 50, "magnetic_order": "antiferromagnetic", "kind_of_order_is_decided_in_this_method": false}, "notes_on_the_results": {"notes": ["By Löwdin's projections, Sb's p orbital along the axis of Vzz holds 1.23 electrons, and the two across it 1.21 each on average. These counts move charge from anions to cations, so they compare only between sites with like neighbours, and to about 0.03 electron. In our tests an imbalance of under 0.2 electron followed the gradient poorly.", "The gradient at Ni1, Ni2, Ni3, Ni4 and Ni5 is less sure than the known error says. In our repeats of gradients over 0.3 × 10²¹ V/m² that passed our other checks, our DFT code's and VASP's sizes differed by over a quarter at 17 of 48 sites of Ni and 12 of 44 of Ir, against 4% of all others.", "At Ni1, Ni2, Ni3, Ni4, Ni5 and Sn, a coarser mesh of k-points may change the gradient by up to a quarter, or by 0.04 × 10²¹ V/m² where it is small.", "The remaining notes are on the crystal's structure and ground state.", "The magnetic order is undecided, since the lowest states are too close to rank with confidence."]}, "run_times": {"this_property": ["Our DFT code, r²SCAN single point with electric field gradients, 2 runs (32 atoms, spin-polarised): 1.7 min (128 k-points) and 1.9 min (294 k-points) on 16 vCPUs (Intel Xeon).", "Our DFT code, r²SCAN single point (32 atoms, 588 k-points, spin-polarised): 2.1 min on 16 vCPUs (AMD EPYC).", "Together these used 93 vCPU-minutes."]}}